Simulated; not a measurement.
{"formula": "Ca6NbO8", "space_group": "Fm-3m", "property": "band gap", "method": {"name": "HSE06, without phonons or spin–orbit coupling", "program": "dft", "known_error": "In our one test on a magnet of a 4d or 5d metal HSE06's gap was about 2 eV wider than the measured one, and in 44 magnetic insulators of 3d metals it missed by 0.7 eV on average."}, "notes": ["Whether the gap is direct is judged in the zone of the magnetic cell, which is twice as large as the crystal's primitive cell and folds its bands.", "An atomic sphere holds only a third to three quarters of a 4d or 5d ion's spin.", "The remaining notes are on the crystal's structure and ground state.", "r²SCAN can choose the wrong magnetic order, or give one to a crystal that really has none."], "caution": "Some of these results are doubtful; see the notes after them.", "values": {"band_gap_eV": 1.3, "gap_type": "indirect", "least_direct_gap_eV": 1.7, "sizes_of_the_largest_moments_within_atomic_spheres_μB": {"Nb": 0.45}}, "structure": {"cell": {"a": 9.494}, "sites": [["Ca", "24d", 0, 0.25, 0.25], ["Nb", "4a", 0, 0, 0], ["O", "8c", 0.25, 0.25, 0.25], ["O", "24e", 0.2199, 0, 0]], "relaxed_in": "r²SCAN", "starting_structure": "a calculated one from the Alexandria database"}, "ground_state": {"method": "r²SCAN", "program": "dft", "energy_above_hull_meV_per_atom": 53, "band_gap_eV": 0.12, "magnetic_order": "antiferromagnetic"}, "notes_on_the_results": {"notes": ["HSE06 can hold up moments and open a false gap in a compound of a 4d or 5d metal that is really a metal, as many ruthenates and molybdates are.", "The remaining notes are on the crystal's structure and ground state.", "In its magnetic order, a distortion strains the crystal by up to 0.6% and shifts atoms by up to 0.06 Å, which is averaged out in the structure that is given."]}, "run_times": {"this_property": ["HSE06 single point with band energies, 2 runs (30 atoms, 3×3×3 k-mesh, spin-polarised): 63 s (bands at 5 k-points) and 83 s (bands at 11 k-points) on 16 vCPUs (AMD EPYC)."]}}